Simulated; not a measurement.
{"formula": "Sr2Pd5Cu5", "space_group": "Pmmm", "property": "Bader charges", "method": {"name": "r²SCAN, with Bader's analysis of the density", "program": "our DFT code", "known_error": "In our tests on over 100 crystals, our DFT code's and VASP's mean charges of an element differed by 0.01 e in the median, and by about 0.3 e at most, in perchlorates, where our DFT code's match a calculation with all the electrons."}, "notes": ["Sites are numbered by element in the order of the structure's list, and are given only where an element's atoms differ by 0.05 e or more.", "A Bader charge is not an oxidation state: in a salt it's usually smaller, and in an alloy it also counts how the atoms share the space.", "Our own script averages the atoms' charges, and gives any maximum of the density on a bond between two like atoms of a non-metal or metalloid to those atoms.", "Electrons between the atoms, as in an electride, count as an atom's unless the density has a maximum there."], "structure": {"cell": {"a": 4.268, "b": 5.177, "c": 9.243}, "sites": [["Sr", "1a", 0, 0, 0], ["Sr", "1g", 0, 0.5, 0.5], ["Pd", "1d", 0.5, 0, 0.5], ["Pd", "2q", 0, 0, 0.3188], ["Pd", "2r", 0, 0.5, 0.1649], ["Cu", "1f", 0.5, 0.5, 0], ["Cu", "4v", 0.5, 0.2515, 0.2452]], "relaxed_in": "r²SCAN", "starting_structure": "a calculated one from the Alexandria database"}, "values": {"mean_charges_e": {"Sr": 1.38, "Pd": -0.52, "Cu": -0.04}, "charges_of_unlike_sites_e": {"Pd1": -0.48, "Pd2": -0.5, "Pd3": -0.55}, "mean_basin_volumes_Å3": {"Sr": 17.4, "Pd": 19.0, "Cu": 14.9}}, "ground_state": {"method": "r²SCAN", "program": "our DFT code", "energy_above_hull_meV_per_atom": 33, "magnetic_order": "none"}, "notes_on_the_results": {"notes": ["The remaining notes are on the crystal's structure and ground state.", "The crystal lies 33 meV per atom above another structure of this formula, one built by analogy with a form of Eu₂Ni₅Cu₅, in space group Pmmm too but with its atoms arranged differently."]}, "run_times": {"this_property": ["Our DFT code, r²SCAN single point with Bader charges (12 atoms, 432 k-points): 99 s on 4 vCPUs (Intel Xeon)."]}}